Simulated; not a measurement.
{"formula": "NiH2F6", "space_group": "C2/c", "property": "band gap", "method": {"name": "HSE06, without phonons or spin–orbit coupling", "program": "dft", "known_error": "In our tests on 44 magnetic insulators of 3d metals, HSE06 missed the measured gap, mostly an edge of absorption, by 0.7 eV on average, and was usually too wide."}, "notes": ["Excitations within a partly filled d shell can absorb light far below this gap.", "Coordinates of k are in the reciprocal axes of the conventional cell.", "The remaining notes are on the crystal's structure and ground state.", "r²SCAN+U can choose the wrong magnetic order, or give one to a crystal that really has none."], "values": {"band_gap_eV": 5.0, "gap_type": "indirect, but nearly direct", "valence_top_at": "zone-boundary point k = (1, 0, −0.5)", "conduction_bottom_at": "zone-boundary point k = (0.5, 0.5, 0)", "least_direct_gap_eV": 5.03, "least_direct_gap_at": "zone-boundary point k = (0, 1, 0)", "sizes_of_the_largest_moments_within_atomic_spheres_μB": {"Ni": 1.77}}, "structure": {"cell": {"a": 8.236, "b": 8.654, "c": 5.579, "beta": 107.62}, "sites": [["Ni", "4e", 0, 0.0803, 0.25], ["H", "8f", 0.2476, 0.1873, 0.7304], ["F", "8f", 0.0743, 0.4586, 0.5595], ["F", "8f", 0.1276, 0.0827, 0.6182], ["F", "8f", 0.1664, 0.2326, 0.1819]], "relaxed_in": "r²SCAN+U (U = 2.4 eV on Ni)", "starting_structure": "a calculated one from the Alexandria database"}, "ground_state": {"method": "r²SCAN+U", "program": "dft", "energy_above_hull_meV_per_atom": 69, "band_gap_eV": 3.35, "magnetic_order": "antiferromagnetic"}, "run_times": {"this_property": ["HSE06 single point with band energies (18 atoms, 36 k-points, bands at 5 k-points, spin-polarised): 40 s on 16 vCPUs (Intel Xeon)."]}}